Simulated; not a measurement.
{"formula": "BaHgSe2", "space_group": "Pmc2_1", "property": "point defect", "of": {"defect": "Eu on Hg's site", "site": ["Hg", "2b", 0.5, 0.1433, 0.5066]}, "method": {"name": "r²SCAN+rVV10 supercell at one k-point, searched from several starting structures in PBEsol, corrected for its size, and set against HSE06's band edges", "program": "VASP 6.6.1, with our DFT code for the band edges and the permittivity, and pydefect 0.10.1 for the correction", "known_error": "Levels of a 4f shell weren't checked against measurement, but in r²SCAN Eu's lay 1.1 and 2.9 eV nearer the valence band, in two crystals, than an empirical model of spectra puts them; formation energies were 0.5 eV off for Schottky and Frenkel pairs, nearly all in halides, and a like calculation of neutral oxygen vacancies was 0.8 eV off."}, "notes": ["Charges from +1 to −1 were calculated, in a supercell of 64 atoms whose images lie 11.6 Å apart. There, at one mean-value k-point, away from Γ, VASP relaxed twelve defect structures with PBEsol, and then, with r²SCAN+rVV10, the best at each charge that the defect held. A relaxation stops, often at its first step in the second functional, once it is predicted to gain under 4 meV more in the first or 8 meV in the second, and that gain is counted. One that runs out of steps may have up to 50 meV left. The size correction (after Kumagai and Oba) uses a static permittivity of 13.6 to 16.4 by axis. Of two sites it is on the one that is lowest at a charge of +1, by 0.23 eV in PBEsol. Its other charges were started only there, and on another site its levels may differ.", "Where Eu has a partly filled d or f shell, its levels are less sure, since r²SCAN misplaces such a shell. Spin–orbit coupling is left out, though it is strong in the f shell of Eu.", "Each charge's spin was set by Hund's rule. Only the nearest neighbours are listed, so longer bonds may be left out.", "The remaining notes are on the crystal's structure and ground state.", "Without spin–orbit coupling, a narrow gap in r²SCAN+rVV10 of a compound of Sb, Te, Hg or Tl can be too wide as well as too narrow."], "values": {"host_band_gap_eV": 1.56, "stable_charges": [1, 0], "transition_levels": [{"charges": "+1/0", "above_valence_band_eV": 0.6, "below_conduction_band_eV": 0.96}], "formation_energy_with_fermi_level_at_valence_band_top_eV": {"+1": 0.28, "0": 0.89, "-1": 2.62}, "formation_energy_with_fermi_level_in_mid_gap_eV": 0.89, "growth_for_these_energies": {"favours_the_defect": "most", "chemical_potentials_from_elements_at_0_K_eV": {"Eu": -4.08, "Hg": 0.0}, "in_equilibrium_with": ["solid Ba₂HgSe₃ (structure by analogy)", "solid EuSe from the Materials Project"]}, "unpaired_electrons": {"+1": 6, "0": 7}, "capture_of_a_carrier": {"charge_before": 1, "captures": "electron", "zero_phonon_line_eV": 0.96, "relaxation_energy_eV": 0.17, "mean_phonon_energy_meV": 16, "huang_rhys_factor": 10.6, "classical_barrier_to_nonradiative_capture_eV": 0.91, "emission_peak_if_radiative_eV": 0.79, "emission_width_at_300_K_eV": 0.23}}, "structure": {"cell": {"a": 4.374, "b": 14.906, "c": 7.608}, "sites": [["Ba", "2a", 0, 0.1012, 0], ["Ba", "2a", 0, 0.3916, 0.3201], ["Hg", "2b", 0.5, 0.1433, 0.5066], ["Hg", "2b", 0.5, 0.3515, 0.8395], ["Se", "2a", 0, 0.2263, 0.621], ["Se", "2b", 0.5, 0.0164, 0.2755], ["Se", "2b", 0.5, 0.2603, 0.1116], ["Se", "2b", 0.5, 0.4701, 0.6113]], "relaxed_in": "r²SCAN+rVV10", "starting_structure": "a measured one from the Crystallography Open Database"}, "ground_state": {"method": "r²SCAN+rVV10", "program": "our DFT code", "energy_above_hull_meV_per_atom": 0, "magnetic_order": "none"}, "notes_on_the_results": {"notes": ["Aligned by the mean electrostatic potential, HSE06's valence-band top lies 0.25 eV below r²SCAN+rVV10's, and its conduction-band bottom 0.16 eV above r²SCAN+rVV10's, whose gap is 1.15 eV with the supercell's settings. These values leave out spin–orbit coupling, which narrows the ground state's gap by 0.08 eV. Unless it is said below, a deep level stays put while those edges move, so its depth changes by that edge's shift.", "No negative state was found to be stable in the gap (though the crossing (0/−1) lies only 0.17 eV inside the conduction band).", "At a charge of +1, with six unpaired electrons and 93% of the atoms' spin on one Eu, it has 5 Se at 2.79 to 3.13 Å, where Hg had 4 Se at 2.58 to 3.14 Å. At a charge of 0, with seven unpaired electrons and 98% of the atoms' spin on one Eu, it has 5 Se at 2.84 to 3.19 Å, where Hg had 4 Se at 2.58 to 3.14 Å.", "At a charge of +1 the defect can capture an electron from the conduction-band bottom, which frees 0.96 eV. The atoms then move, by 2.5 amu^½ Å in mass-weighted distance, and give 0.17 eV to phonons, so the emission peaks at 0.79 eV. Of that relaxation, 0.09 eV is the correction for the cell's size, mostly for the ions' polarisation beyond it. The motion and its forces are only those within the cell. By the forces that set off that motion, the phonons' mean energy is 16 meV, and so the Huang–Rhys factor is 11. That makes the band 0.12 eV wide at half its height in the cold, and 0.23 eV at 300 K. The two states' parabolas cross 0.91 eV up, which is the classical barrier to capture without light. Any error in HSE06's gap passes into these energies. Stiff modes rule the phonons' mean energy, so the Huang–Rhys factor is a lower bound. This isn't the light of a transition within Eu's own d or f shells, which wasn't calculated. In our tests in GaN, this method's emission peaks were 0.15 to 0.9 eV too low."]}, "run_times": {"this_property": ["Our DFT code, r²SCAN single point, 2 runs (16 atoms): 19 s (24 k-points) and 53 s (80 k-points) on 4 vCPUs (AMD EPYC).", "Our DFT code, r²SCAN single point with band energies (16 atoms, 24 k-points, bands at 44 k-points): 22 s on 16 vCPUs (Intel Xeon).", "Our DFT code, r²SCAN single point with band energies, 2 runs (16 atoms, 24 k-points): 22 s (bands at 7 k-points) and 26 s (bands at 8 k-points) on 4 vCPUs (AMD EPYC).", "Our DFT code, HSE06 single point with band energies (16 atoms, 30 k-points, bands at 2 k-points): 3.6 min on 32 vCPUs (Intel Xeon).", "Our DFT code, r²SCAN single point with band energies (16 atoms, 40 k-points, bands at 4 k-points): 28 s on 4 vCPUs (AMD EPYC).", "Our DFT code, r²SCAN DFPT Γ-point phonons, permittivity and Born charges with their ground state (16 atoms, 60 k-points, 180-point k-mesh for the density and further k-points of its own for the field's response): 4.5 min on 16 vCPUs (AMD EPYC).", "pydefect, finite-size charge corrections, 12 runs: 2 to 3 s each on 4 vCPUs, summing to 29 s.", "Its runs, timed or not, include those on the perfect crystal, and any on an element, but not those behind its hull of competing phases."]}}